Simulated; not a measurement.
{"series": "Loss of a proton from M(I) with 1 × oxalate, at a net charge of −1", "what_changes": "the element M", "about": "These values are gathered from the members' own records, and the series may have further members that aren't given here. A pair of members is compared in the methods that have both. The methods disagree on it if two put it in opposite orders, each by more than any stated margin, and it's otherwise too close to tell if one is within that margin. Signs are counted likewise. A percentage is null where the mean size is within the margin. Agreement between methods doesn't show that they're right.", "quantities": [{"quantity": "pKa, with 12 outer waters", "methods_and_checks": ["Single points in def2-TZVPD and SMD water, with any CCSD(T) in a local approximation (DLPNO) and near its basis limit, on B3LYP-D4's structures and vibrations of the lowest forms that a learned potential proposed, at 25 °C. Any CCSD(T) has ωB97M-V's outer waters. All methods share their arrangements, which scatter by about 6 kJ/mol a solute, so small differences between members may be chance. Against 183 pKa values of complexes and oxoacids that were measured, or follow from measured constants, ωB97M-V's values with 12 outer waters were 1.6 powers of ten off on average (26% of their mean size), with a mean error of −0.3. The other methods' average misses were: PBE0-D3(BJ) 2.2, r²SCAN-D4 2.6, CCSD(T) 2.1 (on 81). Between like-charged cases that differ only in the ion or the ligand, the 1548 changes were off by 55% of their measured mean size, and 90% of the 1221 of a power of ten or more had the right sign. Within one oxidation state, the 563 changes were off by 80% of their measured mean size, and 85% of the 362 of a power of ten or more had the right sign. The check of ωB97M-V, whose marks were 2 powers of ten, 50% and 85%, was missed. "], "members": [{"member": "Cu", "note": "[Cu(C₂O₄)(H₂O)]⁻ ⇌ [Cu(C₂O₄)(OH)]²⁻ + H⁺.", "ωB97M-V": 10.6, "PBE0-D3(BJ)": 9.1, "r²SCAN-D4": 8.2, "CCSD(T)": 8.7}, {"member": "Ag", "note": "[Ag(C₂O₄)(H₂O)₂]⁻ ⇌ [Ag(C₂O₄)(OH)]²⁻ + H₂O + H⁺.", "ωB97M-V": 11.0, "PBE0-D3(BJ)": 8.0, "r²SCAN-D4": 6.9, "CCSD(T)": 9.4}, {"member": "Au", "note": "[Au(C₂O₄)(H₂O)]⁻ ⇌ [Au(C₂O₄)(OH)]²⁻ + H⁺.", "ωB97M-V": 8.0, "PBE0-D3(BJ)": 7.5, "r²SCAN-D4": 6.7, "CCSD(T)": 8.0}], "agreement": {"margin": 0.5, "all methods": {"on_each_member's_sign": {"agree": 3, "disagree": 0}, "on_each_pair's_order": {"agree": 1, "disagree": 1, "too_close_to_tell": 1}}, "PBE0-D3(BJ) against ωB97M-V": {"on_each_member's_sign": {"agree": 3, "disagree": 0}, "on_each_pair's_order": {"agree": 1, "disagree": 0, "too_close_to_tell": 2}, "mean_difference": -1.67, "mean_absolute_difference_as_percent_of_the_mean_size": 16.9, "mean_absolute_difference_in_changes_between_members_as_percent_of_their_mean_size": 83.3}, "r²SCAN-D4 against ωB97M-V": {"on_each_member's_sign": {"agree": 3, "disagree": 0}, "on_each_pair's_order": {"agree": 1, "disagree": 0, "too_close_to_tell": 2}, "mean_difference": -2.6, "mean_absolute_difference_as_percent_of_the_mean_size": 26.4, "mean_absolute_difference_in_changes_between_members_as_percent_of_their_mean_size": 93.3}, "CCSD(T) against ωB97M-V": {"on_each_member's_sign": {"agree": 3, "disagree": 0}, "on_each_pair's_order": {"agree": 2, "disagree": 0, "too_close_to_tell": 1}, "mean_difference": -1.17, "mean_absolute_difference_as_percent_of_the_mean_size": 11.8, "mean_absolute_difference_in_changes_between_members_as_percent_of_their_mean_size": 63.3}}}, {"quantity": "pKa, with no outer waters", "methods_and_checks": ["Single points in def2-TZVPD and SMD water, with any CCSD(T) in a local approximation (DLPNO) and near its basis limit, on B3LYP-D4's structures and vibrations of the lowest forms that a learned potential proposed, at 25 °C. Each species' form was chosen by ωB97M-V, allowing for outer waters, and so needn't be its lowest without them, or in another method. Against 184 pKa values of complexes and oxoacids that were measured, or follow from measured constants, ωB97M-V's values with no outer waters were 3.7 powers of ten off on average (61% of their mean size), with a mean error of −1.6. The other methods' average misses were: PBE0-D3(BJ) 3.7, r²SCAN-D4 3.6, LC-ωPBE-D3(BJ) 3.8, CCSD(T) 4.3 (on 98). Between like-charged cases that differ only in the ion or the ligand, the 1583 changes were off by 91% of their measured mean size, and 87% of the 1256 of a power of ten or more had the right sign. Within one oxidation state, the 564 changes were off by 118% of their measured mean size, and 85% of the 363 of a power of ten or more had the right sign. The check of ωB97M-V, whose marks were 2 powers of ten, 50% and 85%, was missed. "], "members": [{"member": "Cu", "note": "[Cu(C₂O₄)(H₂O)]⁻ ⇌ [Cu(C₂O₄)(OH)]²⁻ + H⁺.", "ωB97M-V": 10.7, "PBE0-D3(BJ)": 12.1, "r²SCAN-D4": 10.1, "LC-ωPBE-D3(BJ)": 12.9, "CCSD(T)": 10.4}, {"member": "Ag", "note": "[Ag(C₂O₄)(H₂O)₂]⁻ ⇌ [Ag(C₂O₄)(OH)]²⁻ + H₂O + H⁺.", "ωB97M-V": 11.8, "PBE0-D3(BJ)": 12.3, "r²SCAN-D4": 10.5, "LC-ωPBE-D3(BJ)": 13.6, "CCSD(T)": 11.9}, {"member": "Au", "note": "[Au(C₂O₄)(H₂O)]⁻ ⇌ [Au(C₂O₄)(OH)]²⁻ + H⁺.", "ωB97M-V": 4.7, "PBE0-D3(BJ)": 6.2, "r²SCAN-D4": 4.4, "LC-ωPBE-D3(BJ)": 7.1, "CCSD(T)": 6.2}], "agreement": {"margin": 0.5, "all methods": {"on_each_member's_sign": {"agree": 3, "disagree": 0}, "on_each_pair's_order": {"agree": 2, "disagree": 0, "too_close_to_tell": 1}}, "PBE0-D3(BJ) against ωB97M-V": {"on_each_member's_sign": {"agree": 3, "disagree": 0}, "on_each_pair's_order": {"agree": 2, "disagree": 0, "too_close_to_tell": 1}, "mean_difference": 1.13, "mean_absolute_difference_as_percent_of_the_mean_size": 12.5, "mean_absolute_difference_in_changes_between_members_as_percent_of_their_mean_size": 14.1}, "r²SCAN-D4 against ωB97M-V": {"on_each_member's_sign": {"agree": 3, "disagree": 0}, "on_each_pair's_order": {"agree": 2, "disagree": 0, "too_close_to_tell": 1}, "mean_difference": -0.733, "mean_absolute_difference_as_percent_of_the_mean_size": 8.1, "mean_absolute_difference_in_changes_between_members_as_percent_of_their_mean_size": 14.1}, "LC-ωPBE-D3(BJ) against ωB97M-V": {"on_each_member's_sign": {"agree": 3, "disagree": 0}, "on_each_pair's_order": {"agree": 3, "disagree": 0}, "mean_difference": 2.13, "mean_absolute_difference_as_percent_of_the_mean_size": 23.5, "mean_absolute_difference_in_changes_between_members_as_percent_of_their_mean_size": 8.5}, "CCSD(T) against ωB97M-V": {"on_each_member's_sign": {"agree": 3, "disagree": 0}, "on_each_pair's_order": {"agree": 3, "disagree": 0}, "mean_difference": 0.433, "mean_absolute_difference_as_percent_of_the_mean_size": 7.0, "mean_absolute_difference_in_changes_between_members_as_percent_of_their_mean_size": 25.4}}}]}